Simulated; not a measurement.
{"formula": "MgNi2O4", "space_group": "Cm", "property": "electric field gradients and quadrupole couplings", "method": {"name": "r²SCAN+U (U = 2.4 eV on Ni)", "program": "our DFT code", "known_error": "In our tests on 74 crystals, none a known magnet or with a U, 83 quadrupole couplings lay typically 10% from the measured ones, but small ones can be far off, and in four salts with nearly degenerate d orbitals Fe's Mössbauer splittings were mostly 1.6 to 3 times too large."}, "notes": ["The gradients are for atoms at rest. Vzz is the tensor's principal value of largest size. A coupling is the size of eQVzz/h, for the isotope's tabulated quadrupole moment Q (Stone, IAEA, INDC(NDS)-0833, 2021). A site's number counts its element's sites in the structure's order.", "The gradients are those of the magnetic state, whose order, uneven filling of the orbitals or slight distortion can give a site a gradient or an asymmetry that the structure's symmetry forbids. Where it makes a site's atoms differ, the largest is given. An NQR line leaves out the hyperfine field of that order, which would split it.", "The remaining notes are on the crystal's structure and ground state.", "In our tests on oxides of divalent Mn or Ni, the gap in r²SCAN with a U was mostly too narrow, by up to 1.8 eV.", "r²SCAN+U can choose the wrong magnetic order, or give one to a crystal that really has none.", "With a U, an order of the d orbitals can distort a crystal far more than it really does."], "caution": "Some of these results are doubtful; see the notes after them.", "values": {"sites": {"Mg1": {"Vzz_1e21_V_per_m2": -1.41, "asymmetry": 0.28, "Vzz_axis": "at 40° to its shortest bond (to O)", "isotope": "25Mg", "quadrupole_coupling_size_MHz": 6.8, "highest_NQR_line_MHz": 2.01}, "Mg2": {"Vzz_1e21_V_per_m2": -0.33, "asymmetry": 0.62, "Vzz_axis": "at 52° to its shortest bond (to O)", "isotope": "25Mg", "quadrupole_coupling_size_MHz": 1.58, "highest_NQR_line_MHz": 0.444}, "Ni1": {"Vzz_1e21_V_per_m2": -0.43, "asymmetry": 0.25, "isotope": "61Ni", "quadrupole_coupling_size_MHz": 1.7, "highest_NQR_line_MHz": 0.858}, "Ni2": {"Vzz_1e21_V_per_m2": 3.99, "asymmetry": 0.51, "isotope": "61Ni", "quadrupole_coupling_size_MHz": 15.6, "highest_NQR_line_MHz": 8.15}, "Ni3": {"Vzz_1e21_V_per_m2": -4.05, "asymmetry": 0.07, "isotope": "61Ni", "quadrupole_coupling_size_MHz": 15.9, "highest_NQR_line_MHz": 7.94}, "O1": {"Vzz_1e21_V_per_m2": 8.9, "asymmetry": 0.01, "isotope": "17O", "quadrupole_coupling_size_MHz": 5.51, "highest_NQR_line_MHz": 1.65}, "O2": {"Vzz_1e21_V_per_m2": -10.2, "asymmetry": 0.5, "isotope": "17O", "quadrupole_coupling_size_MHz": 6.31, "highest_NQR_line_MHz": 1.81}, "O3": {"Vzz_1e21_V_per_m2": -9.11, "asymmetry": 0.16, "isotope": "17O", "quadrupole_coupling_size_MHz": 5.64, "highest_NQR_line_MHz": 1.68}, "O4": {"Vzz_1e21_V_per_m2": 8.69, "asymmetry": 0.24, "isotope": "17O", "quadrupole_coupling_size_MHz": 5.38, "highest_NQR_line_MHz": 1.59}, "O5": {"Vzz_1e21_V_per_m2": -10.9, "asymmetry": 0.66, "isotope": "17O", "quadrupole_coupling_size_MHz": 6.73, "highest_NQR_line_MHz": 1.88}, "O6": {"Vzz_1e21_V_per_m2": -9.73, "asymmetry": 0.58, "isotope": "17O", "quadrupole_coupling_size_MHz": 6.03, "highest_NQR_line_MHz": 1.71}}}, "structure": {"cell": {"a": 10.057, "b": 5.781, "c": 5.823, "beta": 125.26}, "sites": [["Mg", "2a", 0, 0, 0], ["Mg", "2a", 0.3778, 0, 0.1528], ["Ni", "2a", 0.0017, 0, 0.4996], ["Ni", "2a", 0.6225, 0, 0.8559], ["Ni", "4b", 0.2493, 0.249, 0.5002], ["O", "2a", 0.2309, 0, 0.7374], ["O", "2a", 0.2434, 0, 0.2898], ["O", "2a", 0.7547, 0, 0.7121], ["O", "2a", 0.7732, 0, 0.2621], ["O", "4b", 0.0182, 0.226, 0.2845], ["O", "4b", 0.4826, 0.2719, 0.7119]], "relaxed_in": "r²SCAN+U (U = 2.4 eV on Ni)", "starting_structure": "a calculated one from the Alexandria database"}, "ground_state": {"method": "r²SCAN+U", "program": "our DFT code", "energy_above_hull_meV_per_atom": 54, "magnetic_order": "ferrimagnetic"}, "notes_on_the_results": {"notes": ["The gradient at Ni1, Ni2 and Ni3 is less sure than the known error says. In our repeats of gradients over 0.3 × 10²¹ V/m² that passed our other checks, our DFT code's and VASP's sizes differed by over a quarter at 17 of 48 sites of Ni and 12 of 44 of Ir, against 4% of all others.", "The remaining notes are on the crystal's structure and ground state.", "The crystal's relaxation began in space group R3m with 14 atoms in the primitive cell, and didn't keep that symmetry.", "Another structure of this formula, one from our own calculations in space group Imma, lies 50 meV per atom below the crystal.", "The electrons with a U may settle in several states, and this is the lowest that a search found in this cell."]}, "run_times": {"this_property": ["Our DFT code, r²SCAN+U single point with electric field gradients (14 atoms, 320 k-points, spin-polarised): 55 s on 16 vCPUs (AMD EPYC)."]}}